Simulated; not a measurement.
{"formula": "BaTiO3", "space_group": "P4mm", "property": "the elastic constants, and the bulk, shear and Young's moduli, in HSE06+D3", "method": {"name": "small strains in HSE06, starting from the crystal as relaxed in HSE06+D3", "program": "dft", "run_in": "HSE06+D3", "as_run": ["The DFT code strained the relaxed crystal in HSE06+D3. Its stresses are corrected for a coarse k-mesh by runs of r²SCAN+rVV10."], "by_quantity": ["bulk modulus: HSE06+D3, Hill's mean"], "in_general": "The crystal is relaxed in HSE06, with D3 dispersion if its ground state is in HSE06+D3 or has layers, chains or molecules, and strained slightly along each independent direction, in its magnetic order. Each cell's atoms are relaxed on a coarse k-mesh, and r²SCAN's change of stress on a fine one corrects for that, except in magnetic, correlated or nearly gapless insulators. The moduli are Hill's means at 0 K. The DFT code relaxes the crystal and each strained cell's atoms, and gives the stresses. Our own scripts combine them and fit the constants."}, "notes": ["The DFT code strained the relaxed crystal in HSE06+D3. Its stresses are corrected for a coarse k-mesh by runs of r²SCAN+rVV10."], "values": {"bulk_modulus_in_HSE06+D3_in_GPa": 148, "shear_modulus_in_HSE06+D3_in_GPa": 100, "Young's_modulus_in_HSE06+D3_in_GPa": 245}, "structure": {"cell": {"a": 3.93, "c": 4.012}, "sites": [["Ba", "1a", 0, 0, 0], ["Ti", "1b", 0.5, 0.5, 0.4839], ["O", "1b", 0.5, 0.5, 0.0284], ["O", "2c", 0.5, 0, 0.5168]], "relaxed_in": "HSE06+D3", "starting_structure": "a measured one from the Crystallography Open Database"}, "notes_on_the_results": {"notes": ["Elastic constants in GPa (atoms relaxed under strains of about 1%, x along a and y in the plane of a and b): C₁₁ = 330, C₁₂ = 113, C₁₃ = 95.1, C₃₃ = 159, C₄₄ = 107, C₆₆ = 142.", "A polycrystal, by Hill's mean: bulk modulus 148 GPa, shear modulus 99.9 GPa, Young's modulus 245 GPa, Poisson's ratio 0.22.", "Held at the hybrid's lattice and not its own, and with its atoms relaxed, r²SCAN+rVV10 gives a bulk modulus of 170 GPa and a shear modulus of 109 GPa."]}, "run_times": {"this_calculation": ["r²SCAN+rVV10 relaxation in a fixed cell for the elastic constants, 5 runs (5 atoms, 288 k-points): from 17 s (3 steps) to 90 s (6 steps) on 4 vCPUs, summing to 3.5 min.", "HSE06+D3 relaxation in a fixed cell for the elastic constants, 4 runs (5 atoms, 5×5×5 k-mesh): from 30 s (4 steps) to 5.2 min (7 steps) on 16 vCPUs (AMD EPYC), summing to 8.4 min.", "r²SCAN+rVV10 single point for the elastic constants, 8 runs (5 atoms): from 3 s (5×5×5 k-mesh) to 12 s (288 k-points) on 4 vCPUs, summing to 41 s.", "Together these used 2.5 vCPU-hours."]}}